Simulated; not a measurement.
{"formula": "MgGeP2", "space_group": "I-42d", "property": "shifts of the vibrations at Γ with pressure", "method": {"name": "harmonic modes at Γ, from force constants by perturbation theory in r²SCAN, in cells with 2% less and more volume, with the shape and atoms relaxed", "program": "The DFT code, with our own scripts for the modes and their slopes", "known_error": "In our tests on 14 insulators without moments, half of 62 measured slopes, all under 10 cm⁻¹ per GPa, were met within 0.4, and nine in ten within 1.1."}, "notes": ["A Grüneisen parameter is −d ln ν/d ln V, and a slope is that times the frequency over the bulk modulus, both at zero pressure and 0 K.", "In our tests, two codes' Grüneisen parameters differed by up to 0.15 for lines above 170 cm⁻¹, and mostly by up to 0.4 for those from 90 to 150, and none under 90 was compared. For a line near 90 cm⁻¹ that pressure softens fast, they were −5.9 and −4.4.", "Polar modes are taken at their transverse frequencies.", "The remaining notes are on the crystal's structure and ground state.", "The gap in r²SCAN is typically 20 to 30% too narrow, by our tests."], "structure": {"cell": {"a": 5.765, "c": 10.616}, "sites": [["Mg", "4a", 0, 0, 0], ["Ge", "4b", 0, 0, 0.5], ["P", "8d", 0.2804, 0.25, 0.125]], "relaxed_in": "r²SCAN", "starting_structure": "a calculated one from the Materials Project"}, "values": {"highest_mode_slope_cm-1_per_GPa": 7.3, "highest_mode_gruneisen_parameter": 1.33, "least_gruneisen_parameter_of_modes_from_50_cm-1": -1.3, "modes": [{"frequency_cm-1": 115, "symmetry": "E", "allowed_in": "Raman and infrared", "gruneisen_parameter": -1.3, "slope_cm-1_per_GPa": -2.1, "kinetic_energy_and_motion": "P 39%, Ge 34%, Mg 27%"}, {"frequency_cm-1": 142, "symmetry": "B2", "allowed_in": "Raman and infrared", "gruneisen_parameter": -0.2, "slope_cm-1_per_GPa": -0.5, "kinetic_energy_and_motion": "Mg 43%, Ge 31%, P 26%"}, {"frequency_cm-1": 152, "symmetry": "B1", "allowed_in": "Raman", "gruneisen_parameter": -0.1, "slope_cm-1_per_GPa": -0.2, "kinetic_energy_and_motion": "Ge 44%, Mg 37%, P 19%"}, {"frequency_cm-1": 155, "symmetry": "E", "allowed_in": "Raman and infrared", "gruneisen_parameter": -0.2, "slope_cm-1_per_GPa": -0.4, "kinetic_energy_and_motion": "Ge 43%, P 37%, Mg 20%"}, {"frequency_cm-1": 264, "symmetry": "E", "allowed_in": "Raman and infrared", "gruneisen_parameter": 1.24, "slope_cm-1_per_GPa": 4.6, "kinetic_energy_and_motion": "Mg 59%, Ge 39%"}, {"frequency_cm-1": 277, "symmetry": "B1", "allowed_in": "Raman", "gruneisen_parameter": 0.86, "slope_cm-1_per_GPa": 3.4, "kinetic_energy_and_motion": "Ge 53%, Mg 44%"}, {"frequency_cm-1": 279, "symmetry": "A2", "allowed_in": "neither Raman nor infrared", "gruneisen_parameter": 0.9, "slope_cm-1_per_GPa": 3.5, "kinetic_energy_and_motion": "P 100%"}, {"frequency_cm-1": 315, "symmetry": "A1", "allowed_in": "Raman", "gruneisen_parameter": 1.2, "slope_cm-1_per_GPa": 5.3, "kinetic_energy_and_motion": "P 100%"}, {"frequency_cm-1": 339, "symmetry": "B2", "allowed_in": "Raman and infrared", "gruneisen_parameter": 1.14, "slope_cm-1_per_GPa": 5.4, "kinetic_energy_and_motion": "P 54%, Mg 39%"}, {"frequency_cm-1": 340, "symmetry": "E", "allowed_in": "Raman and infrared", "gruneisen_parameter": 1.71, "slope_cm-1_per_GPa": 8.2, "kinetic_energy_and_motion": "Mg 50%, P 47%"}, {"frequency_cm-1": 346, "symmetry": "A2", "allowed_in": "neither Raman nor infrared", "gruneisen_parameter": 1.32, "slope_cm-1_per_GPa": 6.4, "kinetic_energy_and_motion": "P 100%; stretches Ge–P"}, {"frequency_cm-1": 372, "symmetry": "E", "allowed_in": "Raman and infrared", "gruneisen_parameter": 1.49, "slope_cm-1_per_GPa": 7.8, "kinetic_energy_and_motion": "P 75%, Ge 20%; stretches Ge–P"}, {"frequency_cm-1": 375, "symmetry": "E", "allowed_in": "Raman and infrared", "gruneisen_parameter": 1.39, "slope_cm-1_per_GPa": 7.3, "kinetic_energy_and_motion": "P 61%, Mg 24%, Ge 16%; stretches Ge–P"}, {"frequency_cm-1": 381, "symmetry": "B2", "allowed_in": "Raman and infrared", "gruneisen_parameter": 1.39, "slope_cm-1_per_GPa": 7.4, "kinetic_energy_and_motion": "P 81%, Ge 16%; stretches Ge–P"}, {"frequency_cm-1": 389, "symmetry": "B1", "allowed_in": "Raman", "gruneisen_parameter": 1.33, "slope_cm-1_per_GPa": 7.3, "kinetic_energy_and_motion": "P 78%, Mg 19%"}], "bulk_modulus_GPa": 71, "percent_change_of_axes_for_1_percent_of_volume": {"a": 0.27, "c": 0.45}}, "ground_state": {"method": "r²SCAN", "program": "dft", "energy_above_hull_meV_per_atom": 4, "magnetic_order": "none"}, "notes_on_the_results": {"notes": ["A separate calculation of its harmonic spectrum, by frozen waves, found no imaginary mode at its own wavevectors."]}, "run_times": {"this_property": ["r²SCAN relaxation in a fixed cell, 7 runs (8 atoms, 245 k-points): from 9 s (1 step) to 14 s (3 steps) on 4 vCPUs (AMD EPYC), summing to 74 s.", "r²SCAN DFPT Γ-point phonons with their ground state, 3 runs (8 atoms, 5×5×5 k-mesh): 13 to 26 s each on 16 vCPUs, summing to 54 s.", "Together these used 19 vCPU-minutes."]}}